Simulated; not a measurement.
{"formula": "KSnO(AsO4)", "space_group": "Pna2_1", "property": "spin–orbit splittings at the band edges", "method": {"name": "r²SCAN with spin–orbit coupling", "program": "dft", "known_error": "In our tests on 11 semiconductors with no atom heavier than tellurium, r²SCAN's split-off energies were typically 5% under the measured ones (in Carrier and Wei, arXiv:cond-mat/0403409), while its gaps are usually too narrow, and its spin splittings have had only one test against measurement (Sakano et al., arXiv:1205.3005)."}, "notes": ["The bands, and so the gap, were made self-consistent with spin–orbit coupling, with no atom moved.", "The remaining notes are on the crystal's structure and ground state.", "The gap in r²SCAN is typically 20 to 30% too narrow, by our tests."], "structure": {"cell": {"a": 13.475, "b": 6.71, "c": 11.004}, "sites": [["K", "4a", 0.1125, 0.1908, 0], ["K", "4a", 0.1306, 0.7749, 0.2615], ["Sn", "4a", 0.125, 0.5003, 0.5576], ["Sn", "4a", 0.2504, 0.2544, 0.3067], ["As", "4a", 0.0018, 0.6663, 0.8085], ["As", "4a", 0.1777, 0.0028, 0.5552], ["O", "4a", 0.0099, 0.4934, 0.4266], ["O", "4a", 0.0096, 0.5207, 0.683], ["O", "4a", 0.0974, 0.1837, 0.2874], ["O", "4a", 0.101, 0.8087, 0.5283], ["O", "4a", 0.099, 0.8203, 0.8295], ["O", "4a", 0.1023, 0.1969, 0.5824], ["O", "4a", 0.2227, 0.4748, 0.4223], ["O", "4a", 0.2309, 0.5446, 0.6803], ["O", "4a", 0.2413, 0.4691, 0.1702], ["O", "4a", 0.2466, 0.5253, 0.9333]], "relaxed_in": "r²SCAN", "starting_structure": "a calculated one from the Materials Project"}, "values": {"r²SCAN_gap_without_the_coupling_eV": 3.16, "r²SCAN_gap_with_the_coupling_eV": 3.16, "valence_top_at": "Γ", "conduction_bottom_at": "Γ", "valence_spin_splitting_meV": 0, "valence_spin_splitting_coefficient_α_eV_Å": "under 0.05", "conduction_spin_splitting_meV": 0, "conduction_spin_splitting_coefficient_α_eV_Å": "under 0.05"}, "ground_state": {"method": "r²SCAN", "program": "dft", "energy_above_hull_meV_per_atom": 0, "magnetic_order": "none"}, "notes_on_the_results": {"notes": ["Without the coupling, neither edge is a threefold level that lies clear of the other bands, so no split-off energy is given.", "Spins at the valence edge: the band's two branches lie within 1 meV of each other. Near Γ they have no splitting that is linear in k, or one with a coefficient under 0.05 eV Å.", "Spins at the conduction edge: the band's two branches lie within 1 meV of each other. Near Γ they have no splitting that is linear in k, or one with a coefficient under 0.05 eV Å."]}, "run_times": {"this_property": ["r²SCAN+SOC single point with band energies (64 atoms, 12 k-points, with a search for the band edges over many further k-points): 11 min on 16 vCPUs (AMD EPYC)."]}}